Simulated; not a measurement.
{"formula": "ScMgGa2", "space_group": "P4/mmm", "property": "surface energy and work function", "of": {"face": "(0 0 1)", "terminations": ["ScMg, with 2 Ga at 2.01 Å beneath it as cut", "2 Ga, with ScMg at 2.01 Å beneath it as cut"]}, "method": {"name": "r²SCAN on a slab", "program": "dft", "known_error": "In our r²SCAN tests, work functions were 0.2 eV too low on average and up to 0.7 (37 faces of 16 crystals), and five elements' mean surface energies within 21% of measurement; compounds' are untested."}, "notes": ["The surface stress is rough: in our test on one face of a metal, it went from 0.8 to 1.9 N/m with the mesh and the thickness.", "The cut breaks 22.4 Mg–Ga (2.92 Å) and 22.4 Sc–Ga (2.92 Å) bonds per nm², for the two new faces together.", "The slab's two sides differ, so its energy and stress are their means, and any pair of numbers is in the order of the terminations.", "The slab is bare and stoichiometric. A learned potential (PET-OMat) chose its cut and starting positions, from which r²SCAN relaxed it, with its middle held. A reconstruction may have been missed, and no other thickness was tried."], "structure": {"cell": {"a": 4.221, "c": 4.028}, "sites": [["Sc", "1a", 0, 0, 0], ["Mg", "1c", 0.5, 0.5, 0], ["Ga", "2e", 0, 0.5, 0.5]], "relaxed_in": "r²SCAN", "starting_structure": "a calculated one from the Alexandria database", "slab": {"atoms": 16, "thickness_A": 16.1, "surface_cell": {"a": 4.22, "b": 4.22, "gamma": 90.0}}}, "values": {"mean_surface_energy_J_per_m2": 1.66, "work_function_eV": [4.14, 4.39], "mean_tensile_surface_stress_averaged_over_directions_N_per_m": 0.0, "outer_atoms_move_out_from_slab_middle_A": [{"Sc": -0.14, "Mg": 0.09}, {"Ga": -0.12}]}, "ground_state": {"method": "r²SCAN", "program": "dft", "energy_above_hull_meV_per_atom": 0, "magnetic_order": "none"}, "notes_on_the_results": {"notes": ["Another cut of this face gives 1.67 J/m²."]}, "run_times": {"this_property": ["The learned potential PET-OMat, first guess at the structure, which DFT may not use (4 atoms): 9 s on 4 vCPUs (AMD EPYC).", "The learned potential PET-OMat, screening and relaxations of candidate slabs, 3 runs (at most 112 atoms): from 22 s (1 face) to 85 s (13 faces) on 16 vCPUs (Intel Xeon), summing to 2.2 min.", "r²SCAN relaxation in a fixed cell, 5 runs (cell with vacuum): from 14 s (16 atoms, 81 k-points, 4 steps) to 44 s (32 atoms, 49 k-points, 5 steps) on 16 vCPUs, summing to 2.4 min.", "r²SCAN single point, 4 runs (cell with vacuum): from 47 s (16 atoms, 182 k-points) to 86 s (40 atoms, 70 k-points) on 16 vCPUs (Intel Xeon), summing to 4.6 min.", "r²SCAN single point, 6 runs: from 19 s (4 atoms, 2,873 k-points) to 80 s (8 atoms, 1,540 k-points) on 4 vCPUs (Intel Xeon), summing to 4.5 min.", "Together these used 2.8 vCPU-hours.", "These runs were for 5 cuts of its faces together."]}}